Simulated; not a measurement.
{"formula": "Ta0.476V1.524C", "space_group": "P-3m1", "property": "random alloy", "of": {"alloy": "(Ta1-xVx)2C", "x": 0.762}, "method": {"name": "r²SCAN on a special quasirandom cell of 63 atoms, at 0 K and without the entropy of mixing", "program": "The DFT code, and icet 4.0 for the arrangement", "known_error": "We have no test on such alloys, and in our tests on eight alloys of two metals, the mixing energy missed the measured or fitted one by 17 meV per atom on average, and by 48 in Cu–Au."}, "notes": ["Neither end member was found to have moments, and the cell was calculated without spin.", "The distances are means over each shared site's 3 nearest atoms.", "The formation energy is relative to bcc V, bcc Ta and graphite."], "structure": {"cell": {"a": 2.94, "c": 4.639}, "sites": [[{"Ta": 0.238, "V": 0.762}, "2d", "1/3", "2/3", 0.252], ["C", "1a", 0, 0, 0]], "relaxed_in": "r²SCAN", "starting_structure": "one between the relaxed Ta2C and V2C, both begun in the structure of Ta2C, which is a measured one from the Crystallography Open Database"}, "values": {"mixing_energy_meV_per_atom": 42.8, "interaction_parameter_eV_per_shared_site": 0.354, "formation_energy_eV_per_atom": -0.55, "density_g_per_cm3": 8.4, "volume_Å3_per_atom": 11.58, "volume_above_vegards_law_percent": 1.2, "mean_nearest_neighbour_distances_Å": {"Ta–C": 2.14, "V–C": 2.04}}, "ground_state": {"method": "r²SCAN", "program": "dft", "energy_above_hull_meV_per_atom": 52}, "notes_on_the_results": {"notes": ["Among measured and predicted phases the hull is of V2C (Pnma) and Ta2C (P-3m1), and lies 9 meV per atom below the end members in this structure, from which the mixing energy is taken.", "The mixing energy takes the end members on the cell's own k-points, and would be 42.7 meV per atom with them on their usual meshes. In our tests on small cells of metals, the k-points left errors of up to 4 meV per atom in the mixing energy.", "The structure is the supercell's average, in Ta2C's symmetry, and the atoms lie up to 0.11 Å from its sites. A learned potential took the relaxation's first steps, and DFT finished it.", "The V₂C on the hull lies 9 meV per atom below a measured form, which is in space group Pbcn (COD 1533881)."]}, "run_times": {"this_property": ["r²SCAN single point, 16 runs: from 2 s (3 atoms, 847 k-points, light settings) to 33 s (3 atoms, 2,940 k-points) on 4 vCPUs, summing to 2.6 min.", "r²SCAN single point (63 atoms, 140 k-points): 3.4 min on 16 vCPUs (AMD EPYC).", "r²SCAN relaxation, 2 runs (3 atoms, 6 steps): 10 s (1,125 k-points) and 10 s (1,352 k-points) on 4 vCPUs.", "r²SCAN relaxation, 3 runs: from 8 s (3 atoms, 6,174 k-points, 5 steps) to 3.1 min (63 atoms, 60 k-points, 4 steps) on 16 vCPUs (AMD EPYC), summing to 3.5 min.", "r²SCAN single point with band energies, 2 runs (3 atoms): 6 s (1,352 k-points, bands at 540 k-points) and 12 s (1,728 k-points, bands at 724 k-points) on 4 vCPUs.", "r²SCAN single point with density of states (3 atoms, 3,600 k-points): 22 s on 4 vCPUs (Intel Xeon).", "r²SCAN+SOC single point with density of states (3 atoms, 3,600 k-points): 8 s on 16 vCPUs (AMD EPYC).", "The learned potential PET-OMat, first guess at the structure, which DFT may not use (3 atoms): 10 s on 4 vCPUs (AMD EPYC).", "The learned potential PET-MAD, relaxations of the shaken end members, with the choice of their supercell, 2 runs: 25 s (63 atoms) and 33 s (117 atoms) on 4 vCPUs (Intel Xeon).", "HSE06 single point with band energies, 2 runs (3 atoms, 450 k-points, bands at 8 k-points): 46 to 59 s each on 16 vCPUs (AMD EPYC).", "icet and the learned potential PET-MAD, search for a special quasirandom structure, and its relaxation to start DFT from (63 atoms): 31 s on 4 vCPUs (Intel Xeon).", "Together these used 2.7 vCPU-hours.", "Of these, the runs added for a random alloy's supercell (methods run: r²SCAN, a learned potential, HSE06) used 2.6 vCPU-hours.", "A calculation may also rest on runs that weren't added for it.", "Its runs, timed or not, include those on its pure end members."]}}